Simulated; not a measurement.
{"formula": "Cs2PbGeBr6", "space_group": "Fm-3m", "property": "spin–orbit splittings at the band edges", "method": {"name": "r²SCAN with spin–orbit coupling", "program": "dft", "known_error": "In our tests on 11 semiconductors with no atom heavier than tellurium, r²SCAN's split-off energies were typically 5% under the measured ones (in Carrier and Wei, arXiv:cond-mat/0403409), while its gaps are usually too narrow, and its spin splittings have had only one test against measurement (Sakano et al., arXiv:1205.3005)."}, "notes": ["The bands, and so the gap, were made self-consistent with spin–orbit coupling, with no atom moved.", "The crystal has an inversion, which with time reversal keeps every level twofold, so no band's spins are split.", "The remaining notes are on the crystal's structure and ground state.", "Without spin–orbit coupling, the gap in r²SCAN+rVV10 of a compound of Pb, Bi or Po can be far wider than the real one, as it is in PbTe and Bi₂Te₃.", "With spin–orbit coupling a gap in r²SCAN+rVV10 is usually too narrow, so it needn't be nearer the real one than the gap without."], "structure": {"cell": {"a": 11.365}, "sites": [["Cs", "8c", 0.25, 0.25, 0.25], ["Pb", "4a", 0, 0, 0], ["Ge", "4b", 0.5, 0.5, 0.5], ["Br", "24e", 0.2588, 0, 0]], "relaxed_in": "r²SCAN+rVV10", "starting_structure": "a calculated one from the Alexandria database"}, "values": {"r²SCAN_gap_without_the_coupling_eV": 1.23, "r²SCAN_gap_with_the_coupling_eV": 0.46, "valence_top_at": "Γ", "conduction_bottom_at": "Γ", "valence_spin_splitting_meV": 0, "valence_spin_splitting_coefficient_α_eV_Å": 0, "conduction_split_off_energy_eV": 1.01, "conduction_spin_splitting_meV": 0, "conduction_spin_splitting_coefficient_α_eV_Å": 0}, "ground_state": {"method": "r²SCAN+rVV10", "program": "dft", "energy_above_hull_meV_per_atom": 22, "magnetic_order": "none"}, "notes_on_the_results": {"notes": ["Without the coupling, the conduction edge at Γ is a threefold level. With it, the edge there is twofold, counting spins, and a fourfold level lies 1.01 eV higher, which is the split-off energy.", "Without the coupling, the valence edge isn't a threefold level that lies clear of the other bands, so it gets no split-off energy."]}, "run_times": {"this_property": ["r²SCAN single point, 2 runs (10 atoms): 5 s (3×3×3 k-mesh) and 6 s (5×5×5 k-mesh) on 4 vCPUs (Intel Xeon).", "r²SCAN single point with band energies, 2 runs (10 atoms, 3×3×3 k-mesh): 6 s (bands at 2 k-points) and 11 s (bands at 22 k-points) on 4 vCPUs (Intel Xeon).", "r²SCAN+SOC single point with band energies (10 atoms, 3×3×3 k-mesh, with a search for the band edges over many further k-points): 9 s on 16 vCPUs (Intel Xeon).", "Together these used 4.3 vCPU-minutes."]}}